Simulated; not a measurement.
{"formula": "Ta2FePd9", "space_group": "P4/mmm", "property": "altermagnetism and spin splitting", "method": {"name": "r²SCAN", "program": "dft", "known_error": "Its classing of a given order agreed with a second analysis for all 137 antiferromagnets in our tests, so it is as sure as the calculated order and structure."}, "notes": ["In the calculated order, spins are opposed in half of the Fe–Fe pairs at 3.92 Å and in all at 5.54 Å. The real crystal's pattern can be another.", "The values leave out spin–orbit coupling.", "The remaining notes are on the crystal's structure and ground state.", "r²SCAN puts the magnetic metals Cr, Fe and Co too low in energy beside many of their compounds, so one that has been made can seem unstable, most of all where that element is among its competing phases.", "r²SCAN can give a metal moments that are too large, or that the real one lacks, and can choose the wrong order."], "caution": "The crystal's structure or ground state is in some doubt; see the notes after the results.", "values": {"is_altermagnet": false, "largest_spin_moment_within_a_sphere_μB": 3.45}, "structure": {"cell": {"a": 3.919, "c": 11.729}, "sites": [["Ta", "2g", 0, 0, 0.3247], ["Fe", "1a", 0, 0, 0], ["Pd", "1c", 0.5, 0.5, 0], ["Pd", "2e", 0, 0.5, 0.5], ["Pd", "2h", 0.5, 0.5, 0.336], ["Pd", "4i", 0, 0.5, 0.169]], "relaxed_in": "r²SCAN", "starting_structure": "a calculated one from the Alexandria database"}, "ground_state": {"method": "r²SCAN", "program": "dft", "energy_above_hull_meV_per_atom": 32, "magnetic_order": "antiferromagnetic"}, "notes_on_the_results": {"notes": ["It isn't an altermagnet, since a translation takes one spin's atoms to the other's, which makes the two spins' bands the same at every k-point. None of the orders that were searched is one.", "The remaining notes are on the crystal's structure and ground state.", "In its magnetic order, a distortion strains the crystal by up to 0.4%, which is averaged out in the structure that is given."]}}